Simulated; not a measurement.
{"property": "adsorption energy", "adsorbate": "MoOCl4", "adsorbate_name": "tetrachlorooxomolybdenum", "adsorbate_formula": "Cl4MoO", "surface": "bare Rh(111)", "series": ["Adsorption of compounds of Mo on bare Rh(111), changing the ligands", "Adsorption of MoOCl4 on the close-packed faces of bare metals, changing the metal"], "definition": "The energy of the slab with one adsorbate, less those of the relaxed clean slab and the free adsorbate, so that a negative one means binding. It has no zero-point, thermal or spin–orbit term.", "method": "Plane-wave PAW DFT, with a dipole correction and Gaussian smearing of 0.2 eV, extrapolated to none. r²SCAN+rVV10 relaxed the slabs at a cutoff of 570 eV with a shifted 2×2 mesh, and their energies are single points with a Γ-centred 3×3 mesh. rev-vdW-DF2 and vdW-DF2 each relaxed the lowest structure and its references again, with no search of its own (so a looser form may be lower in it) and with the slab scaled to its own lattice, at 510 eV (570 for vdW-DF2). The free adsorbate is in a box, at Γ with 0.01 eV of smearing. The DFT code's cutoffs are the middle of a smooth edge, and its single points have its search for lower electronic states. The slab's runs have no spin, though r²SCAN+rVV10 would lower the clean one's free energy at this smearing by 0.10 eV by making it magnetic, which is probably an artefact.", "slab": "The slab was cut from the bulk crystal, with 4 atomic layers. The lowest 2 are held at the bulk's places. Its cell has 64 Rh, and one adsorbate on one side, which is 1.01 per nm².", "search": "The learned potential PET-MAD with D3 and another learned potential proposed poses from 208 starts and 48 further moves. DFT took a few steps in 19 trials, and went on to relax 5. The search was for the whole molecule, and didn't look for its reactions, whose products may lie much lower. Starts were put in contact, so a barrier may lie between the gas and a structure here.", "known_errors": "Against 16 measured energies of NH₃ and small organic molecules on Cu, Ag, Au and Pt, r²SCAN+rVV10 failed our check. It missed them by 0.22 eV on average (31% of their mean), always binding too strongly, and changes between like cases by 0.22 eV (42%). The other methods' errors in the energies were 11% in rev-vdW-DF2, 34% in vdW-DF2 and 55% in RPBE (4 cases). None of those adsorbates had Cl or Mo. Against the RPA on its own structures, on Cu, Ru, Mo and TiN, r²SCAN+rVV10 bound molecules more strongly by 0.42 eV on average (44%, in 38 cases), and atoms and radicals by 0.45 eV (12%, in 17). rev-vdW-DF2 did so by 21% and 13%. In 70 random cases, two searches that were at least as thorough as this one differed by over 0.05 eV in five (by up to 1.2 eV, or about 50%), and in a sixth only one of them found a minimum with the molecule whole. So a lower structure is missed in a few per cent or more. In 25 cases, 1.3 to 2 times the area moved the energy by 0.02 eV on average (1%), and 0.19 at most. On ten metallic faces two more held layers moved CO's and O's energies by 0.06 eV on average (2%), and by 0.13 at most.", "adsorption_energy_eV": {"r²SCAN+rVV10": -3.78, "rev-vdW-DF2": -3.16, "vdW-DF2": -2.13}, "agreement": "The 3 functionals agree on the sign. They span 1.65 eV, or 44% of r²SCAN+rVV10's value.", "lower_product_from_another_start": {"about": "So in r²SCAN+rVV10 the whole adsorbate is at best metastable. The barrier to this wasn't calculated and may be high, and other products may lie lower.", "binding": "It is split into Cl2MoO (bonded to the surface's Rh) and 2 × Cl (bonded to the surface's Rh). Within the adsorbate 2 Mo–Cl bonds opened.", "energy_from_the_same_zero_eV": {"r²SCAN+rVV10": -4.97, "rev-vdW-DF2": -4.27, "vdW-DF2": -3.0}}, "log10_of_the_desorption_rate_per_s": {"about": "Only an estimate, which takes the binding energy for the barrier. Its prefactor of 1e16 per second is assumed, and could be off by two or three powers of ten. Each 0.1 eV of error in the energy is about another, and r²SCAN+rVV10 mostly binds too strongly, so the true rate is probably higher, and may lie outside the range. A reaction may come first.", "150 °C": {"r²SCAN+rVV10": -29, "range_over_the_functionals": [-29, -9]}, "300 °C": {"r²SCAN+rVV10": -17, "range_over_the_functionals": [-17, -3]}}, "in_r²SCAN+rVV10": {"geometry": {"about": "A bond here is a distance within 0.4 Å of the sum of two covalent radii, or 0.3 Å with H.", "binding": "Its Mo is bonded to 1 Rh of the surface; 2 of its Cl are each bonded to 1 Rh of the surface; 2 of its Cl are each bonded to 2 Rh of the surface.", "bonds_to_the_surface": {"adsorbate Mo (which had bonds to 4 Cl and 1 O) to surface Rh": {"ang": [2.68], "bond_index_ICOBI": [0.36]}, "adsorbate Cl (which had bonds to 1 Mo) to surface Rh": {"ang": [2.35, 2.35, 2.47, 2.47, 2.51, 2.52], "bond_index_ICOBI": [0.33, 0.33, 0.23, 0.23, 0.21, 0.2]}}, "height_of_its_lowest_Cl_over_the_outermost_Rh_ang": 2.11, "its_most_changed_bonds_free_and_adsorbed_ang": {"Mo–Cl": [[2.289, 2.461], [2.289, 2.459], [2.289, 2.454], [2.289, 2.416]], "Mo–O": [[1.651, 1.67]]}, "largest_move_in_the_slab_but_for_H_ang": {"Rh": 0.08}, "shortest_distance_to_its_periodic_images_ang": 5.81}, "parts_of_the_energy_eV": {"straining_the_slab": 0.18, "straining_the_adsorbate": 0.99, "between_its_periodic_images_without_the_slab": -0.01, "joining_the_two_in_those_shapes": -4.94}, "rVV10's_term_within_the_whole_eV": -0.9, "bader_charges_e": {"net_on_the_adsorbate's_atoms": -0.72, "at_its_closest_bonds_before_and_after": {"adsorbate Mo (which had bonds to 4 Cl and 1 O)": [2.39, 1.94], "adsorbate Cl (which had bonds to 1 Mo)": [-0.44, -0.49], "surface Rh": [-0.06, -0.22]}}, "dipole_of_the_free_adsorbate_debye": 0.21, "work_function_clean_and_covered_eV": [5.23, 5.5], "d_band_centre_of_the_clean_site_from_the_fermi_level_eV": {"Rh": -1.91}, "vibrations": {"about": "Harmonic and unscaled. The slab is fixed but for atoms bonded to the adsorbate (unless 6.5 or more times as heavy as their partner), so some modes are partly the slab's. The zero-point change is with all of it fixed. The adsorbed list has only modes with over 12% of their kinetic energy on the adsorbate. Modes against the surface are rough, and those under 100 cm⁻¹ aren't listed.", "free_per_cm": [1054, 408, 406, 394, 307, 260, 259, 224, 175, 158, 157], "adsorbed_per_cm": [978, 278, 276, 262, 262, 253, 238, 222, 202, 181, 176, 171, 167, 161, 158, 150, 148, 148, 138, 137, 133, 132, 126, 119], "change_of_zero_point_energy_on_adsorption_eV": -0.01}, "structure": {"about": "In Å, from the slab's nearest atom, with z along the outward normal.", "cell_ang": [[10.714, 0.0, 0.0], [-5.357, 9.279, 0.0], [0.0, 0.0, 27.0]], "adsorbate": ["Mo 1.24 2.38 2.56", "O 1.40 2.29 4.22", "Cl 0.03 0.25 2.34", "Cl 3.32 1.19 2.04", "Cl -0.81 3.56 2.09", "Cl 2.47 4.50 2.34"], "nearest_atoms_of_the_slab": ["Rh 0.00 0.00 0.00", "Rh 2.69 4.66 0.00", "Rh 4.07 2.31 -0.04", "Rh 2.72 -0.02 -0.04", "Rh -1.35 2.34 -0.04", "Rh -0.01 4.65 -0.04", "Rh 1.35 2.32 -0.11", "Rh -2.72 4.68 -0.11", "Rh 5.40 -0.02 -0.10", "Rh 1.34 6.98 -0.09", "Rh -2.69 0.00 -0.09", "Rh 1.35 -2.32 -0.09", "Rh 5.38 4.65 -0.09", "Rh -1.33 -2.31 -0.09"]}}, "as_the_other_functionals_relaxed_it": {"rev-vdW-DF2": {"lattice_longer_by_percent": 0.6, "bond_from_its_Mo_to_Rh_ang": 2.65}, "vdW-DF2": {"lattice_longer_by_percent": 4.3, "binding": "3 of its Cl are each bonded to 1 Rh of the surface; its Mo is bonded to 1 Rh of the surface; 1 of its Cl is bonded to 2 Rh of the surface.", "bond_from_its_Cl_to_Rh_ang": 2.49}}, "orbital_levels_from_the_vacuum_eV": {"about": "An empty level within 1.2 eV of the vacuum is left out.", "r²SCAN+rVV10": {"free_adsorbate": {"highest_filled": -7.88, "lowest_empty": -6.22}}}, "runs_below": "They are those on the slab with its adsorbate, and any that ran out of memory. The references' had like inputs, and are left out with their warnings. The first steps were stopped after six on purpose, which the DFT code can call a failure.", "run_times": ["relaxations with a learned potential, and not DFT (70 atoms): 31 s on one shared H100.", "search for poses with the learned potential PET-MAD-S 1.6.0 and D3 (70 atoms): 974 s on 16 vCPUs (AMD EPYC).", "r²SCAN+rVV10 first steps from several poses in the DFT code, 6 runs (70 atoms): 318 to 1,414 s each on 8 vCPUs (AMD EPYC, Intel Xeon).", "r²SCAN+rVV10 relaxation, 4 runs (70 atoms): 197 to 569 s each on 8 vCPUs (AMD EPYC, Intel Xeon).", "r²SCAN+rVV10 forces at displaced structures, for vibrations, in the DFT code (70 atoms): 7,963 s on 8 vCPUs (Intel Xeon).", "run in the DFT code that needed more memory: 1,339 s on 8 vCPUs (Intel Xeon).", "r²SCAN+rVV10 single point (70 atoms): 411 s on 16 vCPUs (AMD EPYC).", "r²SCAN+rVV10 single point (70 atoms): 622 s on 8 vCPUs (Intel Xeon).", "rev-vdW-DF2 relaxation, 2 runs (70 atoms): 160 to 240 s each on 8 vCPUs (Intel Xeon).", "rev-vdW-DF2 single point, 2 runs (70 atoms): 113 to 177 s each on 8 vCPUs (Intel Xeon).", "vdW-DF2 relaxation, 2 runs (70 atoms): 249 to 691 s each on 8 vCPUs (Intel Xeon).", "vdW-DF2 single point, 2 runs (70 atoms): 129 to 158 s each on 8 vCPUs (AMD EPYC, Intel Xeon)."]}